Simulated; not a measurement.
{"material": "amorphous Al₃₄B₃₃Si₃₃ oxide", "family": "silicate glasses and oxynitrides", "design": {"base": "Si", "second": "Al", "second_percent": 34, "third": "B", "third_percent": 33, "fourth": null, "fourth_percent": 0, "nitrogen": 0}, "nominal_atomic_percent": {"Al": 12.76, "B": 12.38, "O": 62.48, "Si": 12.38}, "method": "The learned potential PET-MAD-S 1.6 cooled 6 melts of about 100 atoms (starting temperature 4000 to 4500 K) at 110 to 120 K/ps, with its pressure corrected to DFT's, to 45% of their starting temperature, and then to 300 K in a few ps. r²SCAN+rVV10 then relaxed each glass's atoms and volume at 0 K. Springs kept the hot anions from pairing. So fast a quench leaves more disorder than a real glass has, and the composition may really crystallise or unmix. VASP then calculated the cells in r²SCAN+rVV10 at one k-point, without spin. A cell counts as relaxed if no force is over 0.15 eV/Å. A learned potential proposes how the ions follow a strain or a field, and directions in which it slides are pinned. That can leave one cell's modulus a fifth too high. The moduli are Voigt's averages, an upper bound. Neighbours are counted within 1.32 times the cation's usual distance to its three nearest anions, and their means are over the cations. The mean bond length averages each kind of bond's median. The formation energy is from the elements' crystals and molecules, whose runs had their own cutoff and k-meshes, with no correction. The electrons' responses are plain r²SCAN's. The spectrum is of independent electrons on a finer mesh, with the empty bands raised by HSE06's shift. Tauc's line is fitted where α is 30,000 to 200,000 per cm, and no gap is given where it ends well below the cells' lowest transitions. The index is at 633 nm, from ε∞ in a finite field, with that spectrum's dispersion.", "check_against_measurements": {"summary": "Against measurements on dense films and bulk glasses of oxides and oxynitrides, this method's mean error, and its root-mean-square error in a change, were: density 1% low and 5% (45 cases); Young's modulus 18% low and 21% (29 cases); index 1% high and 3% (34 cases); dielectric constant κ 3% low and 37% (76 cases); Tauc gap 13% low and 23% (31 cases, and 1 with no value). Over amorphous materials of all sorts, they were 1% high and 2% for 50 bond lengths, and 1% high and 13% for 53 coordination numbers. No formation energy or thermal conductivity was compared.", "properties": {"density": {"bar": "met", "least_change_taken_as_resolved": "12%"}, "Young's modulus": {"bar": "missed, with an error in a change of 21% (23% among films), against a bar of 11% and 64% for predicting no change", "least_change_taken_as_resolved": "26%"}, "refractive index": {"bar": "missed, with an error in a change of 4.1% among films, against a bar of 3.5% and 19% for predicting no change", "least_change_taken_as_resolved": "7%"}, "dielectric constant κ": {"bar": "missed, with an error in a change of 37% (45% among films), against a bar of 15% and 90% for predicting no change", "least_change_taken_as_resolved": "57%"}, "Tauc gap": {"bar": "missed, with an error in a change of 23%, against a bar of 9% and 39% for predicting no change", "least_change_taken_as_resolved": "26%"}, "mean bond length": {"bar": "missed, with an error in a change of 2.7% among films, against a bar of 2% and 22% for predicting no change", "least_change_taken_as_resolved": "4%"}, "mean coordination number": {"bar": "missed, with an error in a change of 13% (15% among films), against a bar of 10% and 69% for predicting no change", "least_change_taken_as_resolved": "17%"}}}, "density_g_per_cm3": {"mean": 2.332, "standard_error": 0.043, "cells": 6}, "youngs_modulus_gpa": {"mean": 65.549, "standard_error": 6.652, "cells": 6}, "refractive_index": {"mean": 1.521, "standard_error": 0.013, "cells": 4}, "static_dielectric_constant": {"mean": 4.886, "standard_error": 0.115, "cells": 4}, "tauc_gap_ev": {"mean": 6.917, "standard_error": 0.122, "cells": 4}, "mean_coordination": {"mean": 3.79, "standard_error": 0.027, "cells": 6}, "mean_bond_length_angstrom": {"mean": 1.615, "standard_error": 0.005, "cells": 6}, "formation_energy_ev_per_atom": {"mean": -2.87, "standard_error": 0.009, "cells": 6}, "reuss_lower_bound_on_youngs_modulus_gpa": 55.498, "neighbours": {"Al": {"O": {"number": 4.303, "median_distance_angstrom": 1.78}}, "B": {"O": {"number": 3.054, "median_distance_angstrom": 1.372}}, "O": {"Al": {"number": 0.877, "median_distance_angstrom": 1.78}, "B": {"number": 0.606, "median_distance_angstrom": 1.372}, "Si": {"number": 0.794, "median_distance_angstrom": 1.619}}, "Si": {"O": {"number": 4.0, "median_distance_angstrom": 1.619}}}, "spectrum": {"note": "Near and below the gap it includes the defect states that so fast a quench leaves.", "photon_energy_ev": [5.9, 6.4, 6.9, 7.4, 7.9, 8.4, 8.9, 9.4, 9.9], "epsilon_2": [0.001, 0.014, 0.038, 0.083, 0.178, 0.351, 0.6, 0.9, 1.373]}, "notes_on_the_results": {"remarks": ["HSE06's highest filled and lowest empty levels at Γ, which may be a defect's, lie 6.12, 5.60, 5.76, 6.34 eV apart in the cells. It puts the six levels on each side of the gap 1.14 eV further apart, on average, than r²SCAN does.", "Tauc's line is fitted to the cells' mean r²SCAN spectrum of independent electrons, raised by that much, where α is 30,000 to 200,000 cm⁻¹. α first reaches 10,000 cm⁻¹ at 7.15 eV and 100,000 cm⁻¹ at 8.55 eV.", "The cells' own indices are 1.544, 1.524, 1.484, 1.533, and those cells' mean density is 2.347 g/cm³."]}, "run_times": ["melt and quench on the learned potential PET-MAD-S 1.6 (with VASP's single points, to correct its pressure), 6 runs (96 to 104 atoms): 5,415 to 9,594 s each on 4 vCPUs (AMD EPYC, Intel Xeon).", "r²SCAN+rVV10 relaxation in VASP, 6 runs (96 to 104 atoms): 299 to 789 s each on 16 vCPUs (AMD EPYC, Intel Xeon).", "r²SCAN response to a field in VASP, 4 runs (99 to 104 atoms): 935 to 1,406 s each on 16 vCPUs (AMD EPYC, Intel Xeon).", "r²SCAN response to a field in VASP (again, by damped steps, as the Born charges had missed their sum rule), 4 runs (99 to 104 atoms): 1,460 to 1,967 s each on 16 vCPUs (AMD EPYC, Intel Xeon).", "r²SCAN+rVV10 force constants in VASP, 4 runs (99 to 104 atoms): 338 to 719 s each on 16 vCPUs (AMD EPYC, Intel Xeon).", "r²SCAN+rVV10 elastic constants in VASP, 6 runs (96 to 104 atoms): 774 to 1,507 s each on 16 vCPUs (AMD EPYC, Intel Xeon).", "HSE06 levels in VASP, 4 runs (99 to 104 atoms): 114 to 183 s each on 16 vCPUs (AMD EPYC).", "r²SCAN optical spectrum in VASP, 4 runs (99 to 104 atoms): 418 to 1,124 s each on 16 vCPUs (AMD EPYC)."]}